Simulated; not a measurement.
{"material": "amorphous SiO₂/largely crystalline HfO₂ with an oxide layer of 50% Ce and 50% Ge", "family": "dipole layers between amorphous silica and largely crystalline hafnia", "design": {"dopant": "Ge", "codopant": "Ce", "share": 50}, "added_cations_1e14_per_cm2": {"Ce": 3.63, "Ge": 3.63}, "method": "Learned potentials made this structure. NEP89 quenched the two films, and PET-MAD relaxed them, and then, with every mass set to 25 u, melted the middle of the stack at 5000 K, held it at 3200 K for 4.5 ps, cooled it to 1400 K in 9 ps and then to 100 K, and relaxed it. r²SCAN at 500 eV (PAW, Γ point, dipole correction) then relaxed it for up to 12 steps, towards 0.12 eV/Å. Atoms tagged 0 stayed where the potentials put them, and those tagged 2 moved as one body. The undoped stacks' and crystalline oxides' values were calculated beforehand in the DFT code, with the same PAW files. A threshold shift is the vacuum step of a blank, which is the same stack with a layer of HfO₂, less this stack's.", "check_against_measurements": "This method missed its check: for six elements, differences between mean shifts were 0.32 V off, where 0.25 was allowed and predicting no change gives 0.44. That supports a large change's direction, and not its size. The other quantities are unchecked. No measured shift was compared for Ce. No measured shift was compared for Ge.", "limits": "There is no silicon channel, gate metal or fixed charge, and the layer was put at the interface by hand. The potentials have no explicit long-range electrostatics. PET-MAD's energies favour large dipoles more than r²SCAN's do, so it probably exaggerates differences between layers. The slab's free faces can set its gap. The melt's height is fixed by an assumed volume for each oxide, which the added thickness mostly repeats.", "note": "This is one small glass. Its step scatters from glass to glass by 0.6 to 1.2 V, depending on the layer, so only the mean of many is a prediction. A state's shares are as the DFT code divides it among the atoms, and another division would give other shares.", "zero_of_the_shifts": "The blank only adds HfO₂ to HfO₂, which should shift nothing, yet its vacuum step lies 0.26 ± 0.05 V from that of the stack with no layer, for an unknown cause. So the zero of these shifts is unsure by about that much, and those from the blank were mostly more negative than the measured ones.", "threshold_shift_of_all_cells_V": {"mean": -0.392, "standard_error": 0.061, "cells": 122, "mean_from_the_stack_with_no_layer": -0.126}, "r2SCAN": {"vacuum_step_hafnia_less_silica_eV": -2.035, "slab_gap_eV": 1.442, "highest_filled_state_shares": {"Si": 0.03, "O": 0.95, "Hf": 0.0, "Ce": 0.01, "Ge": 0.0}, "lowest_empty_state_shares": {"Si": 0.0, "O": 0.04, "Hf": 0.0, "Ce": 0.96, "Ge": 0.0}, "threshold_shift_V": 0.118, "largest_force_left_eV_per_angstrom": 0.103, "dopants": {"Ce": {"effective_coordination_number": 5.24, "oxygen_bond_angstrom": 2.251, "share_of_its_oxygens_on_Si": 0.21, "share_of_its_oxygens_on_Hf": 0.79}, "Ge": {"effective_coordination_number": 4.32, "oxygen_bond_angstrom": 1.78, "share_of_its_oxygens_on_Si": 0.39, "share_of_its_oxygens_on_Hf": 0.56}}, "Si_O_Si_bridges": 42, "oxygens_on_one_Si": 13, "O_O_bonds": 0}, "structure_from_the_learned_potentials": {"cell_angstrom": [10.5, 10.5, 29.0], "elements": "Si Si O O Si O Si O O O O O Si O O O Si O O O O Si O O Si O O O O O Si O O O O O O Si O O Si O O O Si O O O O O O Si O Si O O O Si O Si Si O Si Si Si Si Si O Si O Si O O O O Hf O Hf O O Hf O O Hf Hf Hf O Hf Hf O Hf O O O O O O O O Hf Hf O O O Hf Hf O Hf O O O O O Hf O O Hf Hf O O O Hf O O O O O Hf O O O Hf Hf O O O O Hf Hf Hf O O O O O Ce O Ce Ge O Ge O O O O O O O O Ce O O Ce O O Ge Ge O", "tags": "111011001010100101001111001110011000111011100111001000000111101000000110222122221111121121111222212122212212221121122211112111211122212211212121111111111111111111111111", "positions_angstrom": [[10.409, 9.021, 10.3], [10.5, 4.607, 11.404], [9.736, 7.629, 9.79], [8.092, 8.083, 7.62], [0.23, 2.944, 8.935], [8.191, 8.07, 12.977], [3.524, 4.917, 7.645], [3.116, 3.634, 6.701], [0.288, 8.927, 11.855], [4.098, 6.416, 5.153], [1.731, 4.348, 11.692], [0.769, 2.7, 5.724], [3.585, 10.404, 14.32], [2.774, 8.664, 6.123], [2.64, 6.227, 7.286], [7.664, 1.635, 9.561], [5.498, 5.743, 5.785], [0.368, 4.332, 9.748], [1.29, 6.825, 5.197], [4.812, 10.078, 5.717], [3.721, 9.034, 10.457], [3.094, 4.438, 10.819], [0.099, 6.052, 12.271], [2.858, 0.973, 10.185], [6.309, 0.128, 5.911], [5.06, 5.32, 7.292], [6.013, 8.81, 11.775], [6.363, 4.519, 10.597], [3.196, 4.616, 9.208], [6.863, 2.955, 7.355], [2.055, 2.389, 6.68], [5.159, 0.679, 11.303], [3.961, 5.616, 11.537], [10.346, 6.828, 7.538], [1.585, 2.335, 8.238], [8.13, 5.674, 8.632], [2.025, 0.468, 14.237], [8.896, 1.102, 10.449], [3.972, 3.093, 11.166], [6.619, 6.899, 5.729], [1.041, 1.362, 15.182], [10.236, 1.906, 10.059], [7.348, 6.881, 10.734], [3.594, 10.123, 8.152], [2.75, 7.057, 5.892], [8.851, 4.666, 11.063], [5.123, 2.005, 9.045], [9.193, 10.069, 10.076], [6.418, 1.572, 5.152], [9.166, 7.465, 5.297], [8.607, 1.285, 12.024], [3.431, 10.082, 6.546], [10.021, 4.987, 5.787], [7.791, 7.989, 6.012], [2.642, 0.963, 6.182], [6.151, 4.342, 5.178], [6.517, 0.387, 7.496], [4.682, 9.651, 11.612], [1.248, 9.442, 9.439], [2.77, 9.979, 9.541], [4.294, 1.713, 10.401], [9.66, 3.036, 7.707], [7.707, 5.381, 10.213], [9.029, 7.041, 8.459], [10.364, 6.546, 5.927], [6.956, 3.012, 5.721], [6.589, 1.735, 8.382], [8.534, 3.008, 5.325], [9.867, 3.431, 6.132], [10.231, 3.544, 12.796], [6.952, 7.579, 12.132], [7.341, 9.453, 5.459], [6.103, 7.294, 23.842], [8.495, 9.043, 21.835], [3.295, 0.293, 23.789], [2.49, 4.124, 16.909], [5.774, 2.044, 22.031], [9.912, 0.29, 22.32], [6.102, 0.294, 23.842], [3.245, 9.044, 21.832], [1.558, 8.78, 15.707], [5.372, 4.045, 13.533], [9.578, 6.031, 14.699], [5.818, 10.375, 18.659], [3.66, 5.715, 19.635], [7.246, 9.043, 23.419], [7.327, 8.985, 18.229], [8.735, 1.933, 19.578], [4.661, 7.294, 22.315], [1.588, 2.831, 15.519], [6.238, 1.791, 15.392], [7.68, 7.721, 15.897], [4.374, 0.27, 20.157], [5.774, 5.543, 22.03], [3.245, 2.045, 21.833], [0.853, 0.29, 23.845], [3.245, 5.547, 21.833], [7.21, 5.056, 16.081], [8.543, 3.794, 23.794], [0.671, 6.41, 18.365], [1.998, 5.54, 23.42], [6.102, 3.794, 23.844], [0.523, 9.042, 22.032], [2.094, 7.17, 19.679], [7.248, 5.543, 23.42], [1.998, 2.041, 23.42], [0.437, 2.069, 18.796], [7.247, 2.042, 23.42], [0.853, 3.791, 23.848], [3.293, 3.793, 23.788], [9.016, 0.836, 17.784], [7.676, 2.63, 14.279], [8.494, 2.044, 21.836], [8.497, 9.442, 16.441], [1.636, 7.682, 17.245], [3.294, 7.294, 23.791], [9.91, 7.291, 22.32], [4.662, 3.794, 22.316], [5.26, 3.468, 16.191], [9.497, 3.802, 20.205], [3.461, 9.286, 15.469], [5.376, 3.476, 18.248], [0.522, 5.541, 22.033], [4.647, 1.077, 14.53], [4.285, 3.74, 20.119], [4.39, 9.091, 18.171], [0.522, 2.042, 22.035], [10.094, 7.802, 13.313], [4.549, 7.389, 20.266], [7.287, 3.184, 18.938], [0.854, 7.291, 23.845], [1.999, 9.04, 23.419], [9.91, 3.791, 22.321], [6.026, 5.377, 19.114], [8.544, 7.294, 23.795], [8.544, 0.292, 23.793], [9.883, 0.215, 20.227], [8.685, 9.154, 19.692], [4.662, 0.295, 22.317], [3.173, 8.948, 19.649], [5.773, 9.044, 22.029], [1.85, 4.743, 18.9], [8.494, 5.545, 21.835], [4.09, 5.204, 17.649], [5.846, 1.483, 17.532], [5.301, 5.394, 15.216], [6.138, 6.41, 12.973], [1.112, 5.145, 14.242], [5.493, 4.962, 12.071], [7.328, 0.369, 19.964], [9.095, 2.291, 13.362], [10.046, 8.966, 15.093], [9.173, 6.109, 17.725], [10.088, 1.388, 14.5], [3.386, 2.555, 17.96], [1.451, 7.35, 14.284], [3.123, 5.054, 15.131], [3.814, 9.613, 12.949], [1.813, 10.394, 19.097], [2.414, 2.09, 19.729], [7.203, 0.099, 15.641], [0.883, 5.247, 16.592], [7.983, 5.306, 19.594], [9.544, 7.273, 20.099], [10.034, 9.113, 18.073], [0.262, 0.329, 18.206], [8.504, 6.208, 16.068], [1.009, 0.337, 16.508]]}, "structure_after_r2SCAN": {"cell_angstrom": [10.5, 10.5, 29.0], "elements": "Si Si O O Si O Si O O O O O Si O O O Si O O O O Si O O Si O O O O O Si O O O O O O Si O O Si O O O Si O O O O O O Si O Si O O O Si O Si Si O Si Si Si Si Si O Si O Si O O O O Hf O Hf O O Hf O O Hf Hf Hf O Hf Hf O Hf O O O O O O O O Hf Hf O O O Hf Hf O Hf O O O O O Hf O O Hf Hf O O O Hf O O O O O Hf O O O Hf Hf O O O O Hf Hf Hf O O O O O Ce O Ce Ge O Ge O O O O O O O O Ce O O Ce O O Ge Ge O", "tags": "111011001010100101001111001110011000111011100111001000000111101000000110222122221111121121111222212122212212221121122211112111211122212211212121111111111111111111111111", "positions_angstrom": [[10.461, 8.98, 10.291], [10.556, 4.547, 11.383], [9.762, 7.603, 9.788], [8.092, 8.083, 7.62], [0.235, 2.934, 8.922], [8.317, 7.991, 13.02], [3.524, 4.917, 7.645], [3.116, 3.634, 6.701], [0.345, 8.874, 11.848], [4.098, 6.416, 5.153], [1.81, 4.322, 11.687], [0.769, 2.7, 5.724], [3.817, 10.322, 14.219], [2.774, 8.664, 6.123], [2.64, 6.227, 7.286], [7.674, 1.596, 9.56], [5.498, 5.743, 5.785], [0.427, 4.312, 9.742], [1.29, 6.825, 5.197], [4.812, 10.078, 5.717], [3.839, 8.996, 10.412], [3.171, 4.406, 10.813], [0.165, 5.99, 12.222], [2.891, 0.924, 10.221], [6.309, 0.128, 5.911], [5.06, 5.32, 7.292], [6.23, 8.832, 11.661], [6.403, 4.503, 10.56], [3.239, 4.609, 9.214], [6.863, 2.955, 7.355], [2.055, 2.389, 6.68], [5.215, 0.65, 11.291], [4.022, 5.578, 11.569], [10.346, 6.828, 7.538], [1.585, 2.335, 8.238], [8.13, 5.674, 8.632], [2.337, 0.519, 14.033], [8.923, 1.063, 10.425], [4.021, 3.057, 11.183], [6.619, 6.899, 5.729], [1.325, 1.273, 15.05], [10.244, 1.9, 10.048], [7.468, 6.814, 10.774], [3.594, 10.123, 8.152], [2.75, 7.057, 5.892], [8.902, 4.577, 11.047], [5.128, 2.001, 9.049], [9.258, 10.04, 10.053], [6.418, 1.572, 5.152], [9.166, 7.465, 5.297], [8.677, 1.216, 12.018], [3.431, 10.082, 6.546], [10.021, 4.987, 5.787], [7.791, 7.989, 6.012], [2.642, 0.963, 6.182], [6.151, 4.342, 5.178], [6.517, 0.387, 7.496], [4.836, 9.588, 11.544], [1.314, 9.378, 9.454], [2.825, 9.937, 9.555], [4.324, 1.677, 10.41], [9.66, 3.036, 7.707], [7.772, 5.327, 10.202], [9.029, 7.041, 8.459], [10.364, 6.546, 5.927], [6.956, 3.012, 5.721], [6.589, 1.735, 8.382], [8.534, 3.008, 5.325], [9.867, 3.431, 6.132], [10.348, 3.473, 12.757], [7.078, 7.571, 12.132], [7.341, 9.453, 5.459], [6.568, 7.116, 23.727], [8.961, 8.865, 21.72], [3.761, 0.115, 23.674], [2.852, 3.982, 16.802], [6.239, 1.866, 21.916], [10.378, 0.112, 22.205], [6.568, 0.116, 23.727], [3.711, 8.867, 21.717], [1.81, 8.6, 15.655], [5.658, 4.009, 13.459], [9.836, 5.851, 14.687], [6.273, 10.216, 18.562], [4.096, 5.552, 19.538], [7.712, 8.865, 23.304], [7.76, 8.77, 18.206], [9.169, 1.766, 19.469], [5.126, 7.116, 22.2], [1.846, 2.743, 15.445], [6.511, 1.583, 15.366], [7.978, 7.506, 15.875], [4.829, 0.088, 20.039], [6.239, 5.365, 21.915], [3.71, 1.867, 21.718], [1.319, 0.112, 23.73], [3.71, 5.369, 21.718], [7.499, 4.844, 16.238], [9.009, 3.617, 23.679], [1.092, 6.277, 18.307], [2.464, 5.363, 23.305], [6.568, 3.617, 23.729], [0.989, 8.864, 21.917], [2.547, 7.018, 19.593], [7.713, 5.365, 23.305], [2.464, 1.863, 23.305], [0.863, 1.897, 18.662], [7.713, 1.865, 23.305], [1.318, 3.614, 23.733], [3.759, 3.616, 23.673], [9.406, 0.623, 17.695], [7.939, 2.499, 14.347], [8.96, 1.867, 21.721], [8.803, 9.244, 16.386], [2.096, 7.5, 17.16], [3.76, 7.116, 23.676], [10.376, 7.113, 22.205], [5.127, 3.617, 22.201], [5.518, 3.286, 16.067], [9.946, 3.633, 20.094], [3.636, 9.268, 15.421], [5.811, 3.366, 18.126], [0.988, 5.364, 21.918], [4.962, 0.915, 14.419], [4.715, 3.542, 19.985], [4.865, 8.924, 18.048], [0.988, 1.864, 21.92], [10.232, 7.682, 13.274], [5.004, 7.228, 20.147], [7.73, 3.032, 18.841], [1.32, 7.113, 23.73], [2.465, 8.862, 23.304], [10.376, 3.613, 22.206], [6.422, 5.21, 19.059], [9.009, 7.116, 23.68], [9.01, 0.114, 23.678], [10.354, 0.047, 20.111], [9.164, 8.976, 19.599], [5.128, 0.117, 22.202], [3.637, 8.781, 19.518], [6.239, 8.866, 21.914], [2.286, 4.6, 18.804], [8.96, 5.368, 21.72], [4.501, 5.06, 17.534], [6.23, 1.375, 17.495], [5.621, 5.27, 15.19], [6.187, 6.445, 12.96], [1.391, 5.035, 14.151], [5.59, 4.985, 12.039], [7.783, 0.207, 19.868], [9.292, 2.179, 13.328], [10.314, 8.832, 15.042], [9.573, 5.973, 17.686], [10.353, 1.274, 14.404], [3.767, 2.406, 17.845], [1.668, 7.21, 14.188], [3.432, 4.945, 15.044], [4.048, 9.413, 12.923], [2.263, 10.228, 18.936], [2.857, 1.913, 19.604], [7.43, -0.139, 15.674], [1.246, 5.116, 16.525], [8.407, 5.118, 19.502], [10.04, 7.101, 19.995], [10.483, 8.927, 17.938], [0.687, 0.164, 18.072], [8.8, 5.993, 16.081], [1.345, 0.213, 16.349]]}, "run_times": ["melt and quench of 2 cells with the learned potential PET-MAD, 64 runs (168 atoms): 2,917 to 5,629 s each on 4 vCPUs (AMD EPYC, Intel Xeon).", "r²SCAN relaxation, 128 runs (168 atoms): 474 to 12,619 s each on 16 vCPUs (AMD EPYC, Intel Xeon).", "HSE06 single point, 4 runs (168 atoms): 518 to 1,249 s each on 16 vCPUs (AMD EPYC, Intel Xeon)."]}